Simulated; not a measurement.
{"series": "SiCl3CH2CHCH2*, on the clean faces of conductors", "what_changes": "the face", "about": "These values are gathered from the members' own records, and the series may have further members that aren't given here. A pair of members is compared in the methods that have both. The methods disagree on it if two put it in opposite orders, each by more than any stated margin, and it's otherwise too close to tell if one is within that margin. Signs are counted likewise. A percentage is null where the mean size is within the margin. Agreement between methods doesn't show that they're right.", "quantities": [{"quantity": "the energy of SiCl3CH2CHCH2(g) → SiCl3CH2CHCH2*, in eV", "methods_and_checks": ["Plane-wave PAW DFT. rev-vdW-DF2 made the structures and vibrations, from starts that learned potentials proposed, and r²SCAN+rVV10, optB88-vdW and RPBE are single points on those structures. optB88-vdW is close kin to rev-vdW-DF2, so their agreement shows little, and RPBE has no dispersion, so it binds large fragments too weakly. A star marks what is adsorbed. Each fragment is alone in its cell on a clean face, where a film that grows is crowded and rough. Energies are electronic, with no zero-point energy unless they say so. Against 9 binding energies of H, O and small molecules on Ru, Rh and Ir, derived from measurements, the mean absolute error was 0.33 eV (29% of the mean size) in rev-vdW-DF2, 0.49 (43%) in r²SCAN+rVV10, 0.33 (29%) in optB88-vdW and 0.29 (25%) in RPBE. In rev-vdW-DF2, all of them were too strong. RPBE's error is mostly that of NH₃ and two alkanes, which it binds too weakly or not at all. In rev-vdW-DF2, 7 differences between them of over 0.2 eV (0.61 on average) were 25% off, and 100% had the right sign. So rev-vdW-DF2 missed our pass mark (0.2 eV and 25%, with differences under 50% off and 85% right in sign). Trends between faces are barely tested. No measured case had a halogen, a precursor or a large ligand, or was on Mo or a compound."], "members": [{"member": "CoSi(100)", "rev-vdW-DF2": -1.62, "r²SCAN+rVV10": -1.84, "optB88-vdW": -1.63, "RPBE": -0.11}, {"member": "CoSi₂(110)", "rev-vdW-DF2": -1.39, "r²SCAN+rVV10": -1.62, "optB88-vdW": -1.48, "RPBE": -0.02}, {"member": "CoSi₂(111)", "rev-vdW-DF2": -0.66, "r²SCAN+rVV10": -0.88, "optB88-vdW": -0.71, "RPBE": 0.63}, {"member": "IrSi(011)", "rev-vdW-DF2": -1.31, "r²SCAN+rVV10": -1.6, "optB88-vdW": -1.3, "RPBE": -0.09}, {"member": "MnP-type RhSi(011)", "rev-vdW-DF2": -1.09, "r²SCAN+rVV10": -1.25, "optB88-vdW": -1.23, "RPBE": 0.12}, {"member": "NiSi(010)", "rev-vdW-DF2": -2.09, "r²SCAN+rVV10": -2.49, "optB88-vdW": -2.11, "RPBE": -0.7}, {"member": "NiSi(111)", "rev-vdW-DF2": -1.8, "r²SCAN+rVV10": -2.05, "optB88-vdW": -1.87, "RPBE": -0.57}, {"member": "NiSi₂(111)", "rev-vdW-DF2": -1.16, "r²SCAN+rVV10": -1.31, "optB88-vdW": -1.26, "RPBE": 0.02}, {"member": "PtSi(011)", "rev-vdW-DF2": -1.79, "r²SCAN+rVV10": -2.12, "optB88-vdW": -1.84, "RPBE": -0.74}, {"member": "δ-Ni₂Si(100)", "rev-vdW-DF2": -1.75, "r²SCAN+rVV10": -2.02, "optB88-vdW": -1.76, "RPBE": -0.4}], "agreement": {"margin": 0.05, "all methods but RPBE": {"on_each_member's_sign": {"agree": 10, "disagree": 0}, "on_each_pair's_order": {"agree": 39, "disagree": 0, "too_close_to_tell": 6}}, "all methods": {"on_each_member's_sign": {"agree": 6, "disagree": 2, "too_close_to_tell": 2}, "on_each_pair's_order": {"agree": 36, "disagree": 1, "too_close_to_tell": 8}}, "r²SCAN+rVV10 against rev-vdW-DF2": {"on_each_member's_sign": {"agree": 10, "disagree": 0}, "on_each_pair's_order": {"agree": 41, "disagree": 0, "too_close_to_tell": 4}, "mean_difference": -0.252, "mean_absolute_difference_as_percent_of_the_mean_size": 17.2, "mean_absolute_difference_in_changes_between_members_as_percent_of_their_mean_size": 17.6}, "optB88-vdW against rev-vdW-DF2": {"on_each_member's_sign": {"agree": 10, "disagree": 0}, "on_each_pair's_order": {"agree": 40, "disagree": 0, "too_close_to_tell": 5}, "mean_difference": -0.053, "mean_absolute_difference_as_percent_of_the_mean_size": 3.8, "mean_absolute_difference_in_changes_between_members_as_percent_of_their_mean_size": 11.2}, "RPBE against rev-vdW-DF2": {"on_each_member's_sign": {"agree": 6, "disagree": 2, "too_close_to_tell": 2}, "on_each_pair's_order": {"agree": 38, "disagree": 1, "too_close_to_tell": 6}, "mean_difference": 1.28, "mean_absolute_difference_as_percent_of_the_mean_size": 87.3, "mean_absolute_difference_in_changes_between_members_as_percent_of_their_mean_size": 30.4}}}]}